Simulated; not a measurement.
{"series": "Core levels after adsorption of H on the bare (100) faces of cubic nitrides and carbides", "what_changes": "the compound", "about": "These values are gathered from the members' own records, and the series may have further members that aren't given here. A pair of members is compared in the methods that have both. The methods disagree on it if two put it in opposite orders, each by more than any stated margin, and it's otherwise too close to tell if one is within that margin. Signs are counted likewise. A percentage is null where the mean size is within the margin. Agreement between methods doesn't show that they're right.", "quantities": [{"quantity": "shift from the substrate's own line, of a surface atom that the species has changed, in eV", "methods_and_checks": ["Plane-wave PAW DFT in VASP 6.6.1, as the difference of total energies with and without a core hole, corrected on a surface for the hole's periodic images. Each functional takes the same structure, which r²SCAN+rVV10 in our DFT code relaxed, mostly from a learned potential's proposal. Each element's binding energies are tied to one measured line, so the functionals' agreement on their size shows little, and it's their changes between members that test them. The runs have a frozen core, and on our test molecules r²SCAN's 2p shifts of Al, Si, P and S were on average 6 to 7% larger than all-electron PySCF's, by up to 0.6 eV, and some metals' were off by as large a share or more. A small shift whose initial- and final-state parts nearly cancel can be off by a larger one. A member with unlike atoms of an element gives the sort that its note names. Unless the quantity names an element, that atom can be of another element from one member to the next, as the one that binds comes first. Outside metals each face has its own zero, its vacuum level, so a change of binding energy between faces includes that of their potentials, and spectra wouldn't show it as it stands. Members can differ in their site and coverage, and their own records have the known errors."], "members": [{"member": "bare TiN(100)", "note": "2p3/2 of surface Ti bonded to H and 5 N; its sort is unchecked against measurements", "r²SCAN": 0.28, "RPBE": 0.18, "PBEsol": 0.13}, {"member": "bare cubic TaN(100), distorted", "note": "4f7/2 of surface Ta bonded to H and 5 N; its own record has a doubt; its sort is unchecked against measurements. Here the slab is probably too thin or too distorted, so Ta's lines may be off by 0.8 eV, which can be most of a shift, and others are less sure.", "r²SCAN": -0.29, "RPBE": -0.36, "PBEsol": -0.4}], "agreement": {"margin": 0.1, "all methods": {"on_each_member's_sign": {"agree": 2, "disagree": 0}, "on_each_pair's_order": {"agree": 1, "disagree": 0}}, "RPBE against r²SCAN": {"on_each_member's_sign": {"agree": 2, "disagree": 0}, "on_each_pair's_order": {"agree": 1, "disagree": 0}, "mean_difference": -0.085, "mean_absolute_difference_as_percent_of_the_mean_size": 29.8, "mean_absolute_difference_in_changes_between_members_as_percent_of_their_mean_size": 5.3}, "PBEsol against r²SCAN": {"on_each_member's_sign": {"agree": 2, "disagree": 0}, "on_each_pair's_order": {"agree": 1, "disagree": 0}, "mean_difference": -0.13, "mean_absolute_difference_as_percent_of_the_mean_size": 45.6, "mean_absolute_difference_in_changes_between_members_as_percent_of_their_mean_size": 7.0}}}]}